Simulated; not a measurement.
{"formula": "NiPt3", "space_group": "I4/mmm", "property": "shifts of the vibrations at Γ with pressure", "method": {"name": "harmonic modes at Γ, from force constants by displacements in r²SCAN, in cells with 2% less and more volume, with the shape and atoms relaxed, in the same magnetic order", "program": "The DFT code, with our own scripts for the modes and their slopes", "known_error": "In our only test on a metal, Sb, the slope was nearly twice the measured one, while in 14 insulators without moments, half of 62 measured slopes, all under 10 cm⁻¹ per GPa, were met within 0.4."}, "notes": ["A Grüneisen parameter is −d ln ν/d ln V, and a slope is that times the frequency over the bulk modulus, both at zero pressure and 0 K.", "Under 50 cm⁻¹ neither a Grüneisen parameter nor a slope counts as a value, since a small error in the forces can change them much.", "In our tests, two codes' Grüneisen parameters differed by up to 0.15 for lines above 170 cm⁻¹, and mostly by up to 0.4 for those from 90 to 150, and none under 90 was compared. For a line near 90 cm⁻¹ that pressure softens fast, they were −5.9 and −4.4.", "In our tests on 20 non-magnetic metals in r²SCAN, 1.5 times the k-points along each axis changed the highest line's Grüneisen parameter by 3% or less in 18, and by 10 and 14% in the other two.", "The k-points can move a metal's low modes far: in our tests a denser mesh raised one by half in one metal, and made a large imaginary one real in another.", "Wavevectors q are in the reciprocal axes of the conventional cell.", "The values leave out spin–orbit coupling.", "The remaining notes are on the crystal's structure and ground state.", "r²SCAN can give a metal moments that are too large, or that the real one lacks, and can choose the wrong order."], "caution": "Some of these results are doubtful; see the notes after them.", "values": {"highest_mode_slope_cm-1_per_GPa": 2.2, "highest_mode_gruneisen_parameter": 2.7, "least_gruneisen_parameter_of_modes_from_50_cm-1": null, "modes": [{"frequency_cm-1": 41, "symmetry": "B1g", "allowed_in": "Raman", "gruneisen_parameter": null, "slope_cm-1_per_GPa": null, "kinetic_energy_and_motion": "Pt 100%"}, {"frequency_cm-1": 110, "symmetry": "Eg", "allowed_in": "Raman", "gruneisen_parameter": null, "slope_cm-1_per_GPa": null, "kinetic_energy_and_motion": "Pt 100%"}, {"frequency_cm-1": 125, "symmetry": "Eu", "allowed_in": "infrared", "gruneisen_parameter": 2.7, "slope_cm-1_per_GPa": 1.4, "kinetic_energy_and_motion": "Pt 99%"}, {"frequency_cm-1": 145, "symmetry": "A2u", "allowed_in": "infrared", "gruneisen_parameter": 2.7, "slope_cm-1_per_GPa": 1.6, "kinetic_energy_and_motion": "Ni 59%, Pt 41%"}, {"frequency_cm-1": 168, "symmetry": "Eu", "allowed_in": "infrared", "gruneisen_parameter": 3.2, "slope_cm-1_per_GPa": 2.2, "kinetic_energy_and_motion": "Ni 90%"}, {"frequency_cm-1": 201, "symmetry": "A2u", "allowed_in": "infrared", "gruneisen_parameter": 2.7, "slope_cm-1_per_GPa": 2.2, "kinetic_energy_and_motion": "Pt 68%, Ni 32%"}], "bulk_modulus_GPa": 247, "percent_change_of_axes_for_1_percent_of_volume": {"a": 0.35, "c": 0.31}}, "structure": {"cell": {"a": 3.852, "c": 7.719}, "sites": [["Ni", "2a", 0, 0, 0], ["Pt", "2b", 0, 0, 0.5], ["Pt", "4d", 0, 0.5, 0.25]], "relaxed_in": "r²SCAN", "starting_structure": "a calculated one from the Alexandria database"}, "ground_state": {"method": "r²SCAN", "program": "dft", "energy_above_hull_meV_per_atom": 40, "magnetic_order": "ferromagnetic"}, "notes_on_the_results": {"notes": ["In frozen waves, with the same functional and other k-points, the mode nearest to the one at 110 cm⁻¹ lies at 100, so that frequency is doubtful.", "The line at 110 cm⁻¹ moves too unevenly on the two sides to have a single slope. Squeezing and stretching give Grüneisen parameters of 25.62 and −107.26. Any other figure for such a line is the mean of the two sides', and counts as no value.", "If it's really a metal, free electrons largely hide the infrared lines.", "In at least one of the cells the forces are far from proportional to the displacements, so these figures are rough.", "Its harmonic spectrum, by frozen waves, has a mode of 263i cm⁻¹ at q = (1/4, 1/4, 1). Harmonic force constants are symmetric, but those from this crystal's frozen waves depart from that by up to 6.8 eV/Å², where under 0.01 is usual. So the waves' forces are unsound, perhaps because the electrons didn't keep one state as the atoms moved, and they don't show whether the crystal would distort. The same may have spoilt the numbers here. r²SCAN can invent an imaginary mode in a magnetic metal: in our test it gave a stable ferromagnet (hcp Co) a large one, in two programs. But 19% of the modes in its spectrum are imaginary, against 1% in that test.", "The remaining notes are on the crystal's structure and ground state.", "Another structure of this formula, one built by analogy with a form of CoPt₃, in space group R-3m, lies 36 meV per atom below the crystal."]}, "run_times": {"this_property": ["r²SCAN relaxation in a fixed cell, 5 runs (4 atoms, 3,456 k-points, spin-polarised, 1 step): 10 to 15 s each on 16 vCPUs (AMD EPYC), summing to 66 s.", "r²SCAN finite-difference Γ-point phonons with their ground state, 3 runs (4 atoms, 3,456 k-points, spin-polarised): 9.9 to 21 min each on 16 vCPUs (AMD EPYC), summing to 47 min.", "Together these used 13 vCPU-hours."]}}